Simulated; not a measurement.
{"material": "amorphous Hf₀.₈Si₀.₂O₂ on Ge", "family": "amorphous insulators on silicon, germanium and other cubic channels", "design": {"channel": "Ge", "host": "Hf", "guest": "Si", "share": 0.2, "nitrogen": 0}, "what": "one periodic stack of amorphous Hf₀.₈Si₀.₂O₂ and Ge(001), with two interfaces", "formula": "Hf32Ge88O96Si8", "method": "A stack is periodic, with two abrupt interfaces on Ge(001), and has no native oxide, interlayer, hydrogen or fixed charge. The insulator has just enough extra anions to take the electrons of the faces' cut bonds. The insulator was melted and quenched between the faces by the learned potential PET-MAD, with every mass set to 25 u, under restraints that keep the channel whole, its back bonds free of anions, the anions apart and the film unpolarised. Then r²SCAN relaxed it for up to about eight steps at one k-point, with the channel's inner planes held, and lined up the two sides by the potentials at their atoms. The insulator's edges are medians over 6 cells of the glass alone, which PET-MAD quenched and r²SCAN relaxed. They are from PBE0 with 1/ε∞ of exact exchange, in one snapshot of PET-MAD's zero-point and 300 K vibrations. The channel's edges are HSE06's at r²SCAN's lattice, with the valence edge raised as spin–orbit coupling raises r²SCAN's. The code is our DFT code, but for the channel's lattice and spin–orbit shift and the glass's ε∞, which are VASP's.", "check_against_measurements": {"summary": "This method failed its check, against internal photoemission from one group on 12 channels and photoemission from seven groups on silicon. Between channels, a change in the insulator's conduction edge over the channel's valence edge was 0.68 eV off (root mean square), where 0.5 was allowed and predicting no change gives 0.70. A change of insulator was 0.69 eV off for electrons, against 0.64, and 0.87 for holes, against 0.92. Without silica, both were about twice as far off as predicting no change. Against internal photoemission, the conduction edges of insulators other than silica lay 0.5 eV too low on silicon, on average, and 0.5 eV too high on germanium. Barriers for holes were 0.7 eV too high on average, and Al₂O₃'s and HfO₂'s on silicon 0.9 to 2.3 eV too high. Nine of the alloy channels weren't compared, SiGe among them. The channel's gap, which the barrier for electrons subtracts, is unchecked, as are the density, the permittivity and the bonds.", "properties": {}}, "caveats": ["The potential feels no long-range field, and it sets where the ions near the interface end up, and so the interface's dipole. Melting eight pairs again in r²SCAN moved their mean barriers by up to 0.7 eV, and the standard errors leave that out.", "A stack has a gap if r²SCAN gives it over 0.3 eV at its one k-point. The others are averaged in, and the mean is unsound if they are the majority.", "By our own rule, a cell is partly crystallised if its cations' strongest Bragg peak is over half a perfect crystal's. Glassy ones have 0.15 to 0.4 of it, and some lie between.", "The hybrid's gaps of these glasses can miss those of real films by about 2 eV either way. Silica's is 9.9 eV against a measured 8.9 (Afanas'ev and Stesmans, 2000)."], "against_photoemission": "This very pair wasn't compared. In the check's HfO₂ on Ge, the insulator's conduction edge over the channel's valence edge is 0.52 eV above one group's measured value, and the barrier for holes is within 0.1 eV of what follows from that group's gap of the insulator. This design may miss by another amount.", "this_stack": {"electron_barrier_ev": 3.534, "hole_barrier_ev": 2.447, "r2scan_gap_at_one_k_point_ev": 0.229}, "mean_of_all_stacks": {"electron_barrier_ev": 2.839, "hole_barrier_ev": 3.141, "percent_with_a_gap": 90.0}, "partly_crystallised": false, "strongest_bragg_peak_of_the_cations": 0.259, "mean_atom_of_the_channel_faces": {"bonds_to_insulator_anions": 1.938, "bonds_to_insulator_cations": 0.0, "bonds_along_the_face": 0.0, "share_with_under_four_bonds": 0.188}, "largest_force_left_ev_angstrom": 0.721, "quench_ps": 13.8, "structure_from_learned_potential": {"lattice_angstrom": [[11.361, 0.0, 0.0], [0.0, 11.361, 0.0], [0.0, 0.0, 31.343]], "sites_fractional": [["Ge", 0.0211, 0.0121, 0.4453], ["Ge", 0.2368, 0.212, 0.4528], ["Ge", 0.0315, 0.5144, 0.4537], ["Ge", 0.2365, 0.7274, 0.4507], ["Ge", 0.5181, 0.0204, 0.4582], ["Ge", 0.7531, 0.2336, 0.457], ["Ge", 0.5332, 0.5166, 0.4541], ["Ge", 0.7474, 0.7336, 0.47], ["Ge", 0.1366, 0.3701, 0.4099], ["Ge", 0.3795, 0.1174, 0.4066], ["Ge", 0.1296, 0.8667, 0.4044], ["Ge", 0.384, 0.6199, 0.409], ["Ge", 0.6378, 0.3732, 0.4098], ["Ge", 0.8811, 0.1281, 0.4055], ["Ge", 0.634, 0.865, 0.4157], ["Ge", 0.8751, 0.6262, 0.4131], ["Ge", 0.0049, 0.2564, 0.3628], ["Ge", 0.2527, 0.9965, 0.3615], ["Ge", 0.9956, 0.7456, 0.3632], ["Ge", 0.2553, 0.4982, 0.3637], ["Ge", 0.5035, 0.252, 0.3642], ["Ge", 0.7466, 0.9977, 0.3652], ["Ge", 0.5031, 0.7541, 0.3652], ["Ge", 0.7565, 0.5014, 0.3642], ["Ge", 0.125, 0.125, 0.3172], ["Ge", 0.375, 0.375, 0.3172], ["Ge", 0.125, 0.625, 0.3172], ["Ge", 0.375, 0.875, 0.3172], ["Ge", 0.625, 0.125, 0.3172], ["Ge", 0.875, 0.375, 0.3172], ["Ge", 0.625, 0.625, 0.3172], ["Ge", 0.875, 0.875, 0.3172], ["Ge", 0.0, 0.0, 0.2719], ["Ge", 0.25, 0.25, 0.2719], ["Ge", 0.0, 0.5, 0.2719], ["Ge", 0.25, 0.75, 0.2719], ["Ge", 0.5, 0.0, 0.2719], ["Ge", 0.75, 0.25, 0.2719], ["Ge", 0.5, 0.5, 0.2719], ["Ge", 0.75, 0.75, 0.2719], ["Ge", 0.125, 0.375, 0.2265], ["Ge", 0.375, 0.125, 0.2265], ["Ge", 0.125, 0.875, 0.2265], ["Ge", 0.375, 0.625, 0.2265], ["Ge", 0.625, 0.375, 0.2265], ["Ge", 0.875, 0.125, 0.2265], ["Ge", 0.625, 0.875, 0.2265], ["Ge", 0.875, 0.625, 0.2265], ["Ge", 0.0, 0.25, 0.1812], ["Ge", 0.25, 0.0, 0.1812], ["Ge", 0.0, 0.75, 0.1812], ["Ge", 0.25, 0.5, 0.1812], ["Ge", 0.5, 0.25, 0.1812], ["Ge", 0.75, 0.0, 0.1812], ["Ge", 0.5, 0.75, 0.1812], ["Ge", 0.75, 0.5, 0.1812], ["Ge", 0.125, 0.125, 0.1359], ["Ge", 0.375, 0.375, 0.1359], ["Ge", 0.125, 0.625, 0.1359], ["Ge", 0.375, 0.875, 0.1359], ["Ge", 0.625, 0.125, 0.1359], ["Ge", 0.875, 0.375, 0.1359], ["Ge", 0.625, 0.625, 0.1359], ["Ge", 0.875, 0.875, 0.1359], ["Ge", 0.9933, 0.0012, 0.0856], ["Ge", 0.2508, 0.251, 0.0927], ["Ge", 0.9981, 0.5011, 0.0897], ["Ge", 0.2494, 0.7514, 0.0895], ["Ge", 0.4986, 0.0006, 0.0893], ["Ge", 0.7557, 0.2455, 0.0872], ["Ge", 0.5052, 0.489, 0.0891], ["Ge", 0.7501, 0.7554, 0.0902], ["Ge", 0.1239, 0.3682, 0.0478], ["Ge", 0.3808, 0.1402, 0.047], ["Ge", 0.1229, 0.8705, 0.0417], ["Ge", 0.3767, 0.6193, 0.0478], ["Ge", 0.6193, 0.3536, 0.0401], ["Ge", 0.8649, 0.1205, 0.0331], ["Ge", 0.6245, 0.8754, 0.0427], ["Ge", 0.8761, 0.6337, 0.0453], ["Ge", 0.0319, 0.2382, 0.9928], ["Ge", 0.2351, 0.0284, 0.006], ["Ge", 0.0223, 0.7227, 0.9926], ["Ge", 0.2363, 0.5081, 0.0039], ["Ge", 0.4875, 0.2321, 0.9833], ["Ge", 0.6941, 0.0001, 0.9769], ["Ge", 0.518, 0.7145, 0.0001], ["Ge", 0.7307, 0.5172, 0.006], ["O", 0.4843, 0.4403, 0.4986], ["O", 0.8072, 0.5183, 0.7304], ["Hf", 0.2751, 0.9846, 0.8546], ["Hf", 0.428, 0.7943, 0.6843], ["O", 0.2193, 0.2857, 0.7904], ["O", 0.0015, 0.4341, 0.4996], ["O", 0.5094, 0.2634, 0.5507], ["O", 0.1385, 0.5375, 0.5831], ["Hf", 0.6672, 0.6259, 0.7472], ["O", 0.3899, 0.9367, 0.8085], ["O", 0.97, 0.6538, 0.7274], ["O", 0.9084, 0.8053, 0.8439], ["O", 0.1868, 0.411, 0.8605], ["O", 0.1837, 0.0486, 0.7238], ["O", 0.3758, 0.6522, 0.6565], ["O", 0.8729, 0.5526, 0.5695], ["O", 0.8404, 0.979, 0.736], ["O", 0.3131, 0.9257, 0.6751], ["O", 0.2791, 0.4621, 0.9522], ["O", 0.6399, 0.7149, 0.6057], ["Hf", 0.1472, 0.4199, 0.7043], ["O", 0.1319, 0.1221, 0.9804], ["Hf", 0.6334, 0.1472, 0.5394], ["O", 0.8354, 0.8494, 0.5687], ["Hf", 0.211, 0.5096, 0.8043], ["O", 0.1404, 0.1314, 0.6361], ["O", 0.757, 0.7698, 0.7353], ["O", 0.7671, 0.2419, 0.5135], ["O", 0.0348, 0.8678, 0.7609], ["O", 0.6883, 0.2981, 0.7066], ["O", 0.4682, 0.0249, 0.8826], ["O", 0.5553, 0.0824, 0.9717], ["Si", 0.08, 0.1757, 0.5923], ["Si", 0.6543, 0.3407, 0.6584], ["O", 0.0651, 0.6163, 0.8228], ["O", 0.1114, 0.5926, 0.9837], ["O", 0.9968, 0.0693, 0.5747], ["O", 0.4711, 0.3557, 0.7425], ["O", 0.4783, 0.1765, 0.8082], ["O", 0.0739, 0.4555, 0.764], ["O", 0.1884, 0.634, 0.9007], ["O", 0.6427, 0.1199, 0.4682], ["O", 0.5629, 0.9095, 0.6612], ["O", 0.3959, 0.1204, 0.6159], ["Hf", 0.9175, 0.8243, 0.7086], ["Hf", 0.3428, 0.1252, 0.5515], ["O", 0.1256, 0.109, 0.4689], ["O", 0.5563, 0.5872, 0.7023], ["Hf", 0.56, 0.2092, 0.7453], ["O", 0.2782, 0.1514, 0.8723], ["O", 0.7719, 0.6337, 0.8052], ["Hf", 0.3581, 0.6692, 0.895], ["O", 0.7229, 0.2183, 0.7796], ["O", 0.3002, 0.7999, 0.494], ["Hf", 0.4228, 0.4746, 0.6987], ["Si", 0.2574, 0.8242, 0.5442], ["O", 0.0453, 0.3267, 0.947], ["Hf", 0.041, 0.7251, 0.8798], ["O", 0.9959, 0.7695, 0.9404], ["O", 0.6312, 0.6247, 0.4729], ["Hf", 0.2798, 0.1152, 0.6722], ["O", 0.6818, 0.0912, 0.6955], ["Hf", 0.2957, 0.5706, 0.605], ["O", 0.518, 0.3843, 0.6563], ["O", 0.3183, 0.9737, 0.9636], ["O", 0.3153, 0.7704, 0.7384], ["O", 0.8269, 0.4941, 0.963], ["Hf", 0.9307, 0.5468, 0.7859], ["Hf", 0.7112, 0.8672, 0.6111], ["O", 0.0682, 0.8391, 0.6767], ["Hf", 0.6704, 0.9237, 0.7189], ["O", 0.4532, 0.1378, 0.6972], ["O", 0.6099, 0.4131, 0.827], ["Hf", 0.7345, 0.5666, 0.6047], ["O", 0.3532, 0.839, 0.8877], ["O", 0.0044, 0.2963, 0.593], ["Hf", 0.1264, 0.4576, 0.916], ["Hf", 0.0061, 0.4493, 0.5632], ["O", 0.1145, 0.816, 0.5466], ["Hf", 0.7395, 0.7531, 0.851], ["O", 0.6276, 0.8795, 0.9481], ["O", 0.6399, 0.0244, 0.5873], ["O", 0.3912, 0.4577, 0.5739], ["O", 0.7652, 0.639, 0.8968], ["O", 0.2915, 0.961, 0.5525], ["O", 0.9566, 0.1147, 0.7842], ["Hf", 0.4278, 0.7684, 0.7916], ["O", 0.497, 0.0401, 0.5152], ["O", 0.527, 0.6037, 0.7905], ["Si", 0.7893, 0.05, 0.8844], ["O", 0.625, 0.469, 0.5674], ["O", 0.3146, 0.6644, 0.8259], ["Hf", 0.1103, 0.1775, 0.7586], ["O", 0.3329, 0.2184, 0.4951], ["O", 0.2774, 0.5074, 0.7418], ["O", 0.5785, 0.8162, 0.8258], ["O", 0.9419, 0.9473, 0.4869], ["O", 0.5369, 0.7968, 0.7375], ["O", 0.704, 0.1503, 0.8623], ["Si", 0.901, 0.5645, 0.6921], ["Hf", 0.0029, 0.9641, 0.818], ["Si", 0.5063, 0.413, 0.5495], ["O", 0.6557, 0.2294, 0.6241], ["O", 0.2682, 0.4585, 0.6591], ["O", 0.9998, 0.4745, 0.6754], ["O", 0.5994, 0.0174, 0.7671], ["O", 0.7992, 0.8899, 0.6637], ["O", 0.7504, 0.4373, 0.6455], ["Hf", 0.9783, 0.9186, 0.5474], ["O", 0.6225, 0.611, 0.9826], ["Hf", 0.7482, 0.3154, 0.8363], ["O", 0.8798, 0.398, 0.8097], ["Si", 0.5092, 0.5105, 0.8302], ["O", 0.4359, 0.7394, 0.9518], ["Hf", 0.5674, 0.0092, 0.8299], ["Si", 0.8318, 0.518, 0.9119], ["Hf", 0.5581, 0.096, 0.6453], ["O", 0.786, 0.3991, 0.8905], ["O", 0.9817, 0.2428, 0.7196], ["O", 0.1359, 0.6221, 0.4712], ["O", 0.3847, 0.4405, 0.8257], ["Hf", 0.3403, 0.2653, 0.8321], ["O", 0.1249, 0.8765, 0.8612], ["O", 0.9203, 0.048, 0.8664], ["O", 0.7896, 0.0563, 0.9364], ["Hf", 0.4607, 0.9254, 0.9338], ["O", 0.2163, 0.2593, 0.7058], ["O", 0.3149, 0.7269, 0.5747], ["O", 0.8413, 0.6497, 0.6575], ["Hf", 0.8335, 0.1609, 0.7349], ["O", 0.1608, 0.0427, 0.808], ["O", 0.9717, 0.5466, 0.9001], ["O", 0.1901, 0.1979, 0.5604], ["O", 0.7166, 0.9368, 0.8642], ["Hf", 0.1779, 0.8751, 0.7213], ["O", 0.5024, 0.5849, 0.8743]]}, "structure_after_r2scan": {"lattice_angstrom": [[11.361, 0.0, 0.0], [0.0, 11.361, 0.0], [0.0, 0.0, 31.343]], "sites_fractional": [["Ge", 0.0074, 0.0154, 0.4461], ["Ge", 0.2259, 0.2091, 0.455], ["Ge", 0.0266, 0.5214, 0.4552], ["Ge", 0.2315, 0.7345, 0.4521], ["Ge", 0.5128, 0.0327, 0.466], ["Ge", 0.7375, 0.2343, 0.4592], ["Ge", 0.5214, 0.5223, 0.454], ["Ge", 0.7382, 0.7325, 0.475], ["Ge", 0.1321, 0.3727, 0.4101], ["Ge", 0.3736, 0.1182, 0.407], ["Ge", 0.1216, 0.8707, 0.4063], ["Ge", 0.3778, 0.6279, 0.4089], ["Ge", 0.6298, 0.3778, 0.4112], ["Ge", 0.8745, 0.1362, 0.4063], ["Ge", 0.6343, 0.8651, 0.415], ["Ge", 0.8679, 0.634, 0.4124], ["Ge", 0.0036, 0.2564, 0.3627], ["Ge", 0.2495, 0.9946, 0.3623], ["Ge", 0.9951, 0.7455, 0.363], ["Ge", 0.2542, 0.4996, 0.364], ["Ge", 0.5023, 0.2507, 0.3649], ["Ge", 0.746, 0.9991, 0.3656], ["Ge", 0.5032, 0.7559, 0.3648], ["Ge", 0.7546, 0.5013, 0.3647], ["Ge", 0.125, 0.125, 0.3172], ["Ge", 0.375, 0.375, 0.3172], ["Ge", 0.125, 0.625, 0.3172], ["Ge", 0.375, 0.875, 0.3172], ["Ge", 0.625, 0.125, 0.3172], ["Ge", 0.875, 0.375, 0.3172], ["Ge", 0.625, 0.625, 0.3172], ["Ge", 0.875, 0.875, 0.3172], ["Ge", 0.0, 0.0, 0.2719], ["Ge", 0.25, 0.25, 0.2719], ["Ge", 0.0, 0.5, 0.2719], ["Ge", 0.25, 0.75, 0.2719], ["Ge", 0.5, 0.0, 0.2719], ["Ge", 0.75, 0.25, 0.2719], ["Ge", 0.5, 0.5, 0.2719], ["Ge", 0.75, 0.75, 0.2719], ["Ge", 0.125, 0.375, 0.2265], ["Ge", 0.375, 0.125, 0.2265], ["Ge", 0.125, 0.875, 0.2265], ["Ge", 0.375, 0.625, 0.2265], ["Ge", 0.625, 0.375, 0.2265], ["Ge", 0.875, 0.125, 0.2265], ["Ge", 0.625, 0.875, 0.2265], ["Ge", 0.875, 0.625, 0.2265], ["Ge", 0.0, 0.25, 0.1812], ["Ge", 0.25, 0.0, 0.1812], ["Ge", 0.0, 0.75, 0.1812], ["Ge", 0.25, 0.5, 0.1812], ["Ge", 0.5, 0.25, 0.1812], ["Ge", 0.75, 0.0, 0.1812], ["Ge", 0.5, 0.75, 0.1812], ["Ge", 0.75, 0.5, 0.1812], ["Ge", 0.125, 0.125, 0.1359], ["Ge", 0.375, 0.375, 0.1359], ["Ge", 0.125, 0.625, 0.1359], ["Ge", 0.375, 0.875, 0.1359], ["Ge", 0.625, 0.125, 0.1359], ["Ge", 0.875, 0.375, 0.1359], ["Ge", 0.625, 0.625, 0.1359], ["Ge", 0.875, 0.875, 0.1359], ["Ge", 0.9939, 0.9991, 0.0874], ["Ge", 0.2498, 0.2513, 0.093], ["Ge", 0.9964, 0.5031, 0.0902], ["Ge", 0.2458, 0.7536, 0.0904], ["Ge", 0.4968, 0.0036, 0.0898], ["Ge", 0.7486, 0.2504, 0.088], ["Ge", 0.5019, 0.4912, 0.0891], ["Ge", 0.75, 0.7558, 0.0905], ["Ge", 0.13, 0.3779, 0.0485], ["Ge", 0.3797, 0.1412, 0.0473], ["Ge", 0.1166, 0.8682, 0.0421], ["Ge", 0.3756, 0.6272, 0.0483], ["Ge", 0.6083, 0.3512, 0.0398], ["Ge", 0.874, 0.1301, 0.0391], ["Ge", 0.6211, 0.8768, 0.0436], ["Ge", 0.8701, 0.6306, 0.0453], ["Ge", 0.0356, 0.2416, 0.9967], ["Ge", 0.2309, 0.0261, 0.0097], ["Ge", 0.0096, 0.7231, 0.9932], ["Ge", 0.236, 0.5217, 0.0021], ["Ge", 0.4795, 0.2287, 0.9826], ["Ge", 0.6733, 0.99, 0.9746], ["Ge", 0.5149, 0.72, 0.9988], ["Ge", 0.7216, 0.5157, 0.0077], ["O", 0.4584, 0.4536, 0.4977], ["O", 0.7746, 0.5103, 0.7306], ["Hf", 0.2477, 0.9772, 0.8542], ["Hf", 0.4246, 0.7948, 0.6863], ["O", 0.1949, 0.2858, 0.7941], ["O", 0.9892, 0.4473, 0.5016], ["O", 0.4767, 0.2841, 0.553], ["O", 0.1005, 0.5652, 0.5856], ["Hf", 0.6429, 0.6238, 0.7477], ["O", 0.3687, 0.9351, 0.8089], ["O", 0.9439, 0.6405, 0.7281], ["O", 0.8824, 0.8014, 0.8413], ["O", 0.1748, 0.4077, 0.8648], ["O", 0.1643, 0.0455, 0.7232], ["O", 0.346, 0.6622, 0.6571], ["O", 0.838, 0.5488, 0.5697], ["O", 0.8337, 0.9638, 0.7506], ["O", 0.3044, 0.9262, 0.6763], ["O", 0.2769, 0.4935, 0.9478], ["O", 0.6219, 0.7347, 0.6089], ["Hf", 0.1172, 0.4153, 0.7041], ["O", 0.131, 0.1247, 0.9843], ["Hf", 0.6206, 0.179, 0.5561], ["O", 0.8279, 0.864, 0.5747], ["Hf", 0.1889, 0.5056, 0.804], ["O", 0.1332, 0.1385, 0.6367], ["O", 0.7386, 0.7624, 0.7368], ["O", 0.7404, 0.2442, 0.5159], ["O", 0.0328, 0.8551, 0.7617], ["O", 0.6042, 0.2717, 0.6914], ["O", 0.443, 0.0237, 0.8834], ["O", 0.5398, 0.078, 0.9721], ["Si", 0.0726, 0.1886, 0.5936], ["Si", 0.597, 0.36, 0.6509], ["O", 0.0398, 0.6096, 0.8235], ["O", 0.1001, 0.5931, 0.9848], ["O", 0.9899, 0.0849, 0.5738], ["O", 0.4557, 0.3858, 0.7403], ["O", 0.4439, 0.1838, 0.8107], ["O", 0.0479, 0.4474, 0.7647], ["O", 0.1605, 0.6391, 0.8996], ["O", 0.6415, 0.1124, 0.4554], ["O", 0.5565, 0.9212, 0.668], ["O", 0.3933, 0.1293, 0.6219], ["Hf", 0.9074, 0.8147, 0.7137], ["Hf", 0.3358, 0.1414, 0.5569], ["O", 0.1129, 0.1102, 0.4705], ["O", 0.5211, 0.617, 0.7019], ["Hf", 0.5231, 0.2335, 0.7516], ["O", 0.2444, 0.1397, 0.8754], ["O", 0.7449, 0.6275, 0.806], ["Hf", 0.3347, 0.6572, 0.8983], ["O", 0.6989, 0.2464, 0.7731], ["O", 0.2964, 0.8094, 0.4949], ["Hf", 0.3852, 0.5, 0.6968], ["Si", 0.2469, 0.8416, 0.5437], ["O", 0.044, 0.3324, 0.9517], ["Hf", 0.0135, 0.7246, 0.879], ["O", 0.975, 0.7668, 0.9413], ["O", 0.6233, 0.6252, 0.4739], ["Hf", 0.2702, 0.1148, 0.6745], ["O", 0.7023, 0.0841, 0.6967], ["Hf", 0.2617, 0.5883, 0.6053], ["O", 0.4664, 0.4133, 0.6492], ["O", 0.3045, 0.966, 0.966], ["O", 0.3035, 0.7651, 0.738], ["O", 0.8131, 0.4924, 0.9634], ["Hf", 0.908, 0.5407, 0.787], ["Hf", 0.7046, 0.8814, 0.618], ["O", 0.052, 0.8267, 0.678], ["Hf", 0.6625, 0.924, 0.7253], ["O", 0.4353, 0.1305, 0.7068], ["O", 0.5845, 0.4094, 0.8253], ["Hf", 0.7046, 0.5805, 0.6063], ["O", 0.3297, 0.8296, 0.8884], ["O", 0.995, 0.3082, 0.5954], ["Hf", 0.1077, 0.4663, 0.9176], ["Hf", 0.9822, 0.4607, 0.5652], ["O", 0.1038, 0.8401, 0.542], ["Hf", 0.7152, 0.7504, 0.851], ["O", 0.6045, 0.8685, 0.9481], ["O", 0.6388, 0.0404, 0.598], ["O", 0.3502, 0.4791, 0.5698], ["O", 0.748, 0.6422, 0.8982], ["O", 0.2896, 0.9754, 0.5529], ["O", 0.9409, 0.1241, 0.7898], ["Hf", 0.4035, 0.7645, 0.7929], ["O", 0.5063, 0.0676, 0.5219], ["O", 0.5023, 0.6031, 0.7907], ["Si", 0.7698, 0.0459, 0.8838], ["O", 0.5872, 0.488, 0.5695], ["O", 0.2893, 0.6577, 0.8262], ["Hf", 0.0963, 0.1737, 0.7598], ["O", 0.3236, 0.2132, 0.4962], ["O", 0.2464, 0.5101, 0.7419], ["O", 0.5539, 0.8138, 0.8278], ["O", 0.9201, 0.9579, 0.4872], ["O", 0.521, 0.8099, 0.7426], ["O", 0.6918, 0.1507, 0.8609], ["Si", 0.8696, 0.5556, 0.6925], ["Hf", 0.9773, 0.9583, 0.8149], ["Si", 0.4703, 0.4316, 0.5493], ["O", 0.6218, 0.2532, 0.6155], ["O", 0.2291, 0.4729, 0.6593], ["O", 0.9644, 0.4615, 0.6762], ["O", 0.5994, 0.031, 0.7717], ["O", 0.7944, 0.8889, 0.6712], ["O", 0.7015, 0.4519, 0.649], ["Hf", 0.963, 0.9344, 0.5476], ["O", 0.6137, 0.6096, 0.9842], ["Hf", 0.7255, 0.3171, 0.8367], ["O", 0.8628, 0.3943, 0.8135], ["Si", 0.4833, 0.5066, 0.8292], ["O", 0.4192, 0.7322, 0.9528], ["Hf", 0.5408, 0.0028, 0.8304], ["Si", 0.8095, 0.5179, 0.9124], ["Hf", 0.5578, 0.1136, 0.6567], ["O", 0.7536, 0.4032, 0.8911], ["O", 0.9637, 0.2306, 0.72], ["O", 0.132, 0.6273, 0.472], ["O", 0.3605, 0.4359, 0.8237], ["Hf", 0.3046, 0.2656, 0.8395], ["O", 0.0981, 0.8721, 0.8599], ["O", 0.9006, 0.0347, 0.8667], ["O", 0.7691, 0.0528, 0.9364], ["Hf", 0.4372, 0.9173, 0.9322], ["O", 0.2009, 0.2604, 0.7085], ["O", 0.2917, 0.7433, 0.5764], ["O", 0.8162, 0.6447, 0.658], ["Hf", 0.8222, 0.1508, 0.7415], ["O", 0.1391, 0.0374, 0.8068], ["O", 0.9498, 0.5406, 0.9002], ["O", 0.1841, 0.2164, 0.5628], ["O", 0.6905, 0.9348, 0.8661], ["Hf", 0.1691, 0.8714, 0.7187], ["O", 0.4776, 0.5777, 0.8741]]}, "definitions": "The barrier for holes is the channel's valence edge less the insulator's, and that for electrons is the insulator's conduction edge less the channel's. By our own rule, the glass's valence edge passes over one filled level for every 20 anions, which in oxides usually puts it 0.2 to 0.7 eV under the highest, and with nitrogen can put it further. Its conduction edge passes over up to as many empty levels that are spread over fewer than ten atoms.", "run_times": ["r²SCAN and HSE06 on the channel's crystal in our DFT code (8 atoms): 44 s on 16 vCPUs (Intel Xeon).", "melt, quench and vibrations of the glass with PET-MAD, 6 runs (105 atoms): 2,193 to 2,435 s each on 4 vCPUs (AMD EPYC).", "r²SCAN relaxation of the glass in our DFT code, 6 runs (105 atoms): 224 to 977 s each on 16 vCPUs (AMD EPYC, Intel Xeon).", "levels of the glass in our DFT code, once with HSE06 and twice with dielectric-dependent PBE0, 6 runs (105 atoms): 405 to 776 s each on 16 vCPUs (AMD EPYC, Intel Xeon).", "melt and quench of the insulator on the channel with PET-MAD, 10 runs (224 atoms): 587 to 1,553 s each on 16 vCPUs (AMD EPYC, Intel Xeon).", "r²SCAN relaxation of the stack in our DFT code, 10 runs (224 atoms): 301 to 826 s each on 16 vCPUs (AMD EPYC, Intel Xeon)."]}